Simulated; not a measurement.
{"formula": "NiPd3", "space_group": "P4/mmm", "property": "magnetic moments under pressure", "method": {"name": "r²SCAN, from cells of slightly less and more volume with the shape and atoms relaxed, at 0 K", "program": "dft", "known_error": "In our tests of r²SCAN on three strongly magnetic metals, the net moment's fall with pressure was within 12% of the measured one in two of them, but three times too small in YFe₂, and in 29 crystals whose d ln m/d ln V was 1 or more, another meta-GGA found no magnetic order in half, and typically differed by a factor of two in the rest."}, "notes": ["The remaining notes are on the crystal's structure and ground state.", "r²SCAN can give a metal moments that are too large, or that the real one lacks, and can choose the wrong order."], "values": {"log_moment_slope_with_log_volume": 0.27, "hydrostatic_bulk_modulus_GPa": 186}, "structure": {"cell": {"a": 2.747, "c": 7.396}, "sites": [["Ni", "1a", 0, 0, 0], ["Pd", "1b", 0, 0, 0.5], ["Pd", "2h", 0.5, 0.5, 0.2277]], "relaxed_in": "r²SCAN", "starting_structure": "a guess, made by putting other elements into another crystal's structure, and relaxing or resizing it with learned potentials"}, "ground_state": {"method": "r²SCAN", "program": "dft", "energy_above_hull_meV_per_atom": 0, "magnetic_order": "ferromagnetic"}, "notes_on_the_results": {"notes": ["With 2% less and more volume (steps of 0.02 in ln V), and the shape and atoms relaxed, in the same magnetic order, the pressure changes by +3.93 and −3.52 GPa, which is a bulk modulus of 186 GPa. Each 1% of volume changes a by 0.34% and c by 0.33%.", "The integral of the spin density's size, which is 0.55 μB per atom, changes by −0.56% when squeezed and by +0.50% when stretched, so d ln m/d ln V is 0.27. The net moment changes by −0.008 and +0.007 μB per formula unit."]}, "run_times": {"this_property": ["r²SCAN relaxation in a fixed cell, 7 runs (4 atoms, 3,888 k-points, spin-polarised): from 12 s to 18 s (both of those: 3 steps) on 16 vCPUs (AMD EPYC), summing to 1.8 min."]}}